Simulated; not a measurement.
{"material": "amorphous Si₉₁Y₉ oxynitride with 17% N", "nominal_atomic_percent": {"N": 10.93, "O": 53.38, "Si": 32.48, "Y": 3.21}, "how_its_cells_were_made": "The learned potential PET-MAD-S 1.6 cooled 6 melts of about 100 atoms (starting temperature 4000 to 4400 K) at 87 to 96 K/ps, with its pressure corrected to DFT's, to 45% of their starting temperature, and then to 300 K in a few ps. VASP, in r²SCAN+rVV10 without spin, then relaxed each glass's atoms and volume at 0 K. Springs kept the hot anions from pairing. So fast a quench leaves more disorder than a real glass has, and the composition may really crystallise or unmix.", "cell": "Number 4 of 6. One cell's values scatter about the glass's.", "atoms_in_the_cell": {"N": 11, "O": 54, "Si": 33, "Y": 3}, "structure": {"method": "A learned potential's quench, last relaxed in r²SCAN+rVV10 by our DFT code.", "cubic_cell_side_angstrom": 11.476, "positions_angstrom": {"N": [[0.7, 4.11, 4.94], [8.79, 11.37, 1.26], [8.3, 1.98, 3.12], [7.56, 10.16, 7.54], [5.9, 3.6, 3.19], [5.05, 9.37, 7.29], [5.68, 3.43, 8.14], [5.68, 7.82, 0.23], [1.99, 2.6, 9.47], [5.11, 2.15, 5.58], [5.98, 10.21, 9.87]], "O": [[10.2, 8.32, 10.17], [10.3, 2.23, 1.22], [4.32, 10.64, 3.06], [9.17, 7.58, 6.49], [10.3, 5.88, 9.14], [1.64, 9.87, 0.92], [6.99, 11.11, 3.26], [9.73, 11.39, 6.33], [11.34, 8.53, 5.21], [1.84, 7.24, 0.57], [0.55, 10.99, 5.19], [0.24, 6.41, 6.45], [7.19, 2.35, 10.04], [6.23, 1.73, 1.23], [5.66, 10.41, 0.92], [5.66, 4.47, 10.67], [1.81, 4.37, 7.36], [0.92, 2.07, 6.83], [1.92, 9.37, 3.74], [8.06, 3.77, 1.48], [2.8, 2.37, 0.59], [6.55, 4.45, 5.83], [8.52, 1.22, 8.12], [5.61, 0.62, 7.9], [1.24, 3.31, 2.54], [9.64, 11.12, 3.8], [11.47, 0.22, 0.17], [2.56, 0.23, 10.72], [6.09, 8.7, 2.81], [3.66, 8.33, 2.09], [9.22, 1.04, 10.57], [5.33, 6.22, 2.53], [4.6, 1.96, 10.2], [9.95, 10.58, 8.81], [2.24, 9.27, 6.36], [3.72, 11.24, 5.7], [3.61, 9.1, 11.01], [2.35, 1.86, 4.69], [8.16, 4.58, 7.96], [0.79, 9.92, 9.87], [9.71, 3.32, 9.47], [1.44, 4.7, 0.35], [3.39, 1.96, 7.22], [0.66, 5.86, 2.57], [10.63, 4.2, 7.15], [4.26, 4.71, 4.53], [6.3, 6.26, 7.86], [10.23, 4.14, 3.02], [11.03, 1.7, 4.64], [11.3, 8.57, 7.8], [8.38, 6.5, 10.75], [3.5, 4.52, 1.9], [10.85, 6.33, 0.25], [4.22, 8.76, 4.83]], "Si": [[8.71, 2.08, 9.46], [3.84, 9.64, 6.21], [5.7, 3.1, 9.87], [0.88, 2.41, 5.23], [0.5, 4.84, 6.49], [0.79, 6.05, 0.94], [9.72, 4.56, 8.42], [5.35, 7.64, 1.83], [5.83, 10.31, 2.54], [3.57, 1.34, 5.59], [2.94, 1.82, 10.54], [6.98, 2.73, 2.22], [1.14, 9.5, 5.18], [10.77, 7.73, 6.52], [4.68, 4.78, 2.93], [9.91, 6.76, 10.47], [10.93, 9.35, 9.16], [6.64, 4.71, 7.43], [9.34, 3.06, 2.24], [2.25, 3.67, 1.31], [5.24, 9.37, 11.09], [10.57, 0.18, 5.0], [3.5, 9.31, 3.5], [5.14, 2.04, 7.33], [8.91, 11.15, 7.69], [1.25, 10.85, 11.12], [5.51, 3.65, 4.86], [2.61, 8.62, 0.7], [8.47, 0.28, 2.86], [0.33, 4.42, 3.3], [5.98, 10.48, 8.19], [1.95, 2.81, 7.89], [10.01, 0.78, 0.52]], "Y": [[7.03, 0.37, 11.29], [7.09, 8.17, 6.68], [6.42, 6.36, 10.2]]}}, "density": {"method": "The volume that VASP's r²SCAN+rVV10 gave after the learned potential's quench.", "known_error": "It was 4% from the measured density (root mean square) in 45 oxide glasses and dense films.", "g_per_cm3": 2.43}, "thermal_conductivity": {"method": "Calculated by the harmonic theory of Allen and Feldman, in r²SCAN+rVV10 without spin, by our plane-wave PAW DFT code. That relaxed the cell's atoms again at its volume, to 0.003 eV/Å, and found its force constants by perturbation theory, at 500 eV and Γ. They were interpolated to 4×4×4 wavevectors, with the long-ranged forces of the Born charges. A mode's diffusivity sums its couplings to the others by the heat flux, and we gave that sum's delta function a Gaussian's standard deviation of 1.5 meV, which is four spacings of the lower half of the modes. The modes have Bose–Einstein statistics, and the structure is frozen at every temperature. Anharmonicity, the long free paths of sound waves, any electrons' heat and a film's interfaces are left out.", "known_error": "It usually reads low, and it failed its check on films. For about 55 bulk oxide glasses at room temperature, it gave a median 0.8 of the measured value, and 0.65 to 1.1 for eight in ten. About a quarter of those were measured as diffusivities, which we multiplied by our own heat capacities. For 19 oxide and nitride films the median was 0.8 too, but that range was 0.5 to 1.6, and it predicted the changes between one laboratory's films no better than assuming none. In–Zn and In–Ga–Zn oxides read 0.45 to 0.75, and no oxide of Hf or Zr could be checked. Other temperatures are nearly unchecked, and the cold values can be much lower still, as Si₃N₄'s was at 100 K.", "at_300_k_w_per_m_k": 0.851, "along_x_y_and_z_at_300_k_w_per_m_k": [0.899, 0.814, 0.841], "by_temperature_w_per_m_k": {"100 K": 0.415, "150 K": 0.581, "200 K": 0.698, "250 K": 0.785, "300 K": 0.851, "400 K": 0.944, "500 K": 1.0, "600 K": 1.04}}, "dielectric_response": {"method": "Perturbation theory in r²SCAN+rVV10 by our DFT code, on a shifted 2×2×2 mesh, with the ions' part from the harmonic modes at Γ. One soft mode can dominate that part in a cell.", "known_error": "These weren't themselves checked against measurements. In 356 oxide cells both constants were a median 2% above those of a method in VASP, whose static constant erred by about 25% against measured oxides. That one was 1.6 to 1.8 times too high for five of nine films with much La or Zr, and only 0.4 to 0.6 of the four highest measured constants, those of Nb₂O₅, SrTa₂O₆, LaLuO₃ and a bismuth borate.", "electronic_dielectric_constant": 2.43, "static_dielectric_constant": 4.75, "mean_born_charges_e": {"N": -2.01, "O": -1.71, "Si": 3.18, "Y": 3.26}}, "run_times": ["r²SCAN+rVV10 relaxation, perturbation theory with a field and Allen–Feldman sums in our DFT code (101 atoms): 484 s on 16 vCPUs (AMD EPYC)."]}